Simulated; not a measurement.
{"formula": "ThCr2Ge2", "space_group": "I4/mmm", "property": "altermagnetism and spin splitting", "method": {"name": "r²SCAN", "program": "dft", "known_error": "Its classing of a given order agreed with a second analysis for all 137 antiferromagnets in our tests, so it is as sure as the calculated order and structure."}, "notes": ["In the calculated order, spins are opposed in all of the Cr–Cr pairs at 2.97 Å and in none at 4.20 Å. The real crystal's pattern can be another.", "The values leave out spin–orbit coupling.", "The remaining notes are on the crystal's structure and ground state.", "r²SCAN can give a metal moments that are too large, or that the real one lacks, and can choose the wrong order.", "r²SCAN's large moments on Cr made several metals' volumes over 5% too large in our tests."], "values": {"is_altermagnet": false, "largest_spin_moment_within_a_sphere_μB": 3.17}, "structure": {"cell": {"a": 4.197, "c": 10.775}, "sites": [["Th", "2a", 0, 0, 0], ["Cr", "4d", 0, 0.5, 0.25], ["Ge", "4e", 0, 0, 0.3835]], "relaxed_in": "r²SCAN", "starting_structure": "a calculated one from the Materials Project"}, "ground_state": {"method": "r²SCAN", "program": "dft", "energy_above_hull_meV_per_atom": 0, "magnetic_order": "antiferromagnetic"}, "notes_on_the_results": {"notes": ["It isn't an altermagnet, since an inversion takes one spin's atoms to the other's, which makes the two spins' bands the same at every k-point. None of the orders that were searched is one."]}}